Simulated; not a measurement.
{"formula": "YCo2GeB", "space_group": "I4mm", "property": "band gap", "method": {"name": "HSE06, without phonons or spin–orbit coupling", "program": "dft", "known_error": "In our tests HSE06 closed several narrow gaps, of up to 0.3 eV, and an optical one of 0.75 eV. A zero can also be false where the real crystal has a lower symmetry."}, "notes": ["The remaining notes are on the crystal's structure and ground state.", "r²SCAN puts the magnetic metals Cr, Fe and Co too low in energy beside many of their compounds, so one that has been made can seem unstable, most of all where that element is among its competing phases."], "values": {"band_gap_eV": 0.0}, "structure": {"cell": {"a": 3.716, "c": 9.754}, "sites": [["Y", "2a", 0, 0, 0], ["Co", "4b", 0, 0.5, 0.2235], ["Ge", "2a", 0, 0, 0.3631], ["B", "2a", 0, 0, 0.6366]], "relaxed_in": "r²SCAN", "starting_structure": "a calculated one from the Open Quantum Materials Database"}, "ground_state": {"method": "r²SCAN", "program": "dft", "energy_above_hull_meV_per_atom": 68, "band_gap_eV": 0.0, "magnetic_order": "none"}, "run_times": {"this_property": ["HSE06 single point with band energies (5 atoms, 243 k-points, bands at 8 k-points): 17 s on 16 vCPUs (AMD EPYC)."]}}